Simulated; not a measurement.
{"formula": "CaCoP2O7", "space_group": "P-1", "property": "electronic permittivity and Born charges", "method": {"name": "HSE06 perturbation theory, with the ions held, on the structure from r²SCAN+U (U = 2.3 eV on Co), in its magnetic order", "program": "dft", "known_error": "In our tests of HSE06 on 15 magnetic insulators, beside four in which it gave no value or didn't finish, the electronic permittivity was typically 6% from the measured one, and no crystal's mean error was much over 10%, except in two compounds of Eu, whose values were 20 and 51% too high."}, "notes": ["The indices and the reflectance, at normal incidence, hold well below the gap and above the vibrations, and the polarisability is by Clausius and Mossotti's relation. A single permittivity is a mean over directions, and the single index and the reflectance follow from the mean electronic permittivity. The principal indices are listed lowest first, and the birefringence is their spread.", "Tensors have x along a and y in the plane of a and b, and a Born tensor is that of the atom at its site's listed position, with a row for each direction of the field. An element's sites are numbered in the structure's order.", "The structure's stability wasn't tested in HSE06.", "The remaining notes are on the crystal's structure and ground state.", "In our tests on oxides, the gap in r²SCAN with a U missed measured ones by 0.5 eV on average, and was about as often too wide as too narrow.", "r²SCAN+U can choose the wrong magnetic order, or give one to a crystal that really has none."], "caution": "The crystal's structure or ground state is in some doubt; see the notes after the results.", "structure": {"cell": {"a": 6.563, "b": 6.543, "c": 6.462, "alpha": 96.83, "beta": 87.56, "gamma": 114.02}, "sites": [["Ca", "2i", 0.1918, 0.2366, 0.3696], ["Co", "2i", 0.2249, 0.6, 0.8506], ["P", "2i", 0.2544, 0.7333, 0.3585], ["P", "2i", 0.3251, 0.1382, 0.8729], ["O", "2i", 0.1325, 0.5525, 0.1779], ["O", "2i", 0.1382, 0.882, 0.4385], ["O", "2i", 0.1509, 0.8992, 0.8788], ["O", "2i", 0.2565, 0.2929, 0.7642], ["O", "2i", 0.3028, 0.6132, 0.5267], ["O", "2i", 0.4329, 0.2487, 0.0856], ["O", "2i", 0.482, 0.8992, 0.2699]], "relaxed_in": "r²SCAN+U (U = 2.3 eV on Co)", "starting_structure": "a calculated one from the Materials Project"}, "values": {"electronic_permittivity": 2.85, "refractive_index": 1.69, "principal_refractive_indices": [1.682, 1.687, 1.699], "birefringence": 0.017, "reflectance_below_the_gap": 0.066, "electronic_polarisability_Å3_per_formula_unit": 11.5, "electronic_permittivity_tensor": [[2.83, -0.01, 0], [-0.01, 2.89, 0], [0, 0, 2.85]], "born_charges_e": [{"site": "Ca", "mean": 2.52, "tensor": [[2.49, -0.11, -0.06], [-0.08, 2.56, 0], [-0.18, -0.05, 2.51]]}, {"site": "Co", "mean": 2.4, "tensor": [[2.38, -0.01, 0.01], [-0.02, 2.49, 0.02], [0.15, -0.03, 2.32]]}, {"site": "P1", "mean": 3.57, "tensor": [[3.51, 0.32, -0.04], [-0.22, 3.48, 0.14], [-0.05, -0.13, 3.72]]}, {"site": "P2", "mean": 3.59, "tensor": [[3.53, -0.18, 0.1], [0.3, 3.69, -0.29], [-0.03, 0.18, 3.55]]}, {"site": "O1", "mean": -1.76, "tensor": [[-1.55, -0.42, -0.26], [-0.31, -1.64, -0.31], [-0.22, -0.33, -2.1]]}, {"site": "O2", "mean": -1.7, "tensor": [[-1.93, 0.46, 0.33], [0.5, -1.78, -0.15], [0.39, -0.15, -1.4]]}, {"site": "O3", "mean": -1.69, "tensor": [[-1.43, -0.19, -0.07], [-0.17, -2.46, -0.07], [-0.09, -0.05, -1.17]]}, {"site": "O4", "mean": -1.69, "tensor": [[-1.66, 0.73, -0.38], [0.58, -1.93, 0.27], [-0.2, 0.16, -1.49]]}, {"site": "O5", "mean": -1.72, "tensor": [[-1.3, 0.2, -0.26], [0.28, -1.67, 0.33], [-0.3, 0.45, -2.19]]}, {"site": "O6", "mean": -1.71, "tensor": [[-1.65, -0.23, -0.21], [-0.32, -1.31, -0.22], [-0.33, -0.37, -2.15]]}, {"site": "O7", "mean": -1.81, "tensor": [[-2.39, -0.57, 0.86], [-0.53, -1.42, 0.29], [0.87, 0.32, -1.61]]}]}, "ground_state": {"method": "r²SCAN+U", "program": "dft", "energy_above_hull_meV_per_atom": 5, "magnetic_order": "antiferromagnetic"}, "notes_on_the_results": {"notes": ["The remaining notes are on the crystal's structure and ground state.", "The crystal's relaxation moved far from the starting structure.", "The crystal lies 5 meV per atom above another structure of this formula, one built by analogy with a form of CaCuP₂O₇, in space group P2_1/c."]}, "run_times": {"this_property": ["HSE06 single point (44 atoms, 8 k-points, spin-polarised): 16 min on 16 vCPUs (AMD EPYC).", "HSE06 DFPT permittivity and Born charges with their ground state (44 atoms, 8 k-points, spin-polarised): 46 min on 32 vCPUs (AMD EPYC).", "Together these used 29 vCPU-hours."]}}